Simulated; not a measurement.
{"formula": "BaGa2B2O7", "space_group": "Cmcm", "property": "Seebeck coefficient against doping and temperature", "of": {"carriers": "holes"}, "method": {"name": "Boltzmann equation at a constant relaxation time, on HSE06's bands with spin–orbit coupling, as our own script fitted them to its levels and r²SCAN's", "program": "The DFT code and BoltzTraP2 26.3.1"}, "notes": ["BoltzTraP2 interpolated the bands from 79 k-points that symmetry leaves distinct, and misses further points near the edges by about 4 meV.", "Each mass is that of one parabolic band with as many holes and the same conductivity or Seebeck coefficient.", "The values without an axis are for grains of all orientations side by side.", "While one sign of carrier conducts, the coefficient depends on how the relaxation time changes with energy, and not on its length. The second set of values has scattering in proportion to the density of states, which in doped crystals missed measurements by more, nearly always falling short, and sometimes had the wrong sign.", "Doping only moves the Fermi level in the static crystal's bands, which is crude at 10²¹ per cm³. Phonon drag and polarons are left out, and whether the crystal can be so doped or so heated isn't calculated.", "The remaining notes are on the crystal's structure and ground state.", "The gap in r²SCAN is typically 20 to 30% too narrow, by our tests."], "caution": "Some of these results are doubtful; see the notes after them.", "values": {"net_doping_per_cm3": [1e+18, 1e+19, 1e+20, 1e+21], "seebeck_coefficient_microvolt_per_K": {"300 K": [737, 539, 341, 145], "600 K": [794, 596, 397, 199], "900 K": [831, 633, 434, 237]}, "seebeck_coefficient_with_scattering_by_density_of_states_microvolt_per_K": {"300 K": [698, 500, 304, 120], "600 K": [773, 574, 376, 182], "900 K": [814, 615, 417, 220]}, "seebeck_coefficient_by_axis_microvolt_per_K": {"a": {"300 K": [735, 536, 338, 144], "600 K": [804, 606, 408, 213], "900 K": [850, 652, 453, 258]}, "b": {"300 K": [722, 523, 325, 125], "600 K": [772, 573, 375, 175], "900 K": [814, 616, 417, 221]}, "c": {"300 K": [782, 584, 386, 190], "600 K": [826, 628, 429, 228], "900 K": [844, 646, 447, 246]}}, "conductivity_over_relaxation_time_1e18_per_ohm_m_s": {"300 K": [0.0069, 0.069, 0.68, 6.0], "600 K": [0.0046, 0.046, 0.46, 4.2], "900 K": [0.0035, 0.035, 0.34, 3.2]}, "conductivity_over_relaxation_time_by_axis_1e18_per_ohm_m_s": {"a": {"300 K": [0.0037, 0.037, 0.36, 3.1], "600 K": [0.0025, 0.025, 0.25, 2.3], "900 K": [0.002, 0.02, 0.2, 1.9]}, "b": {"300 K": [0.013, 0.13, 1.2, 10], "600 K": [0.0071, 0.071, 0.7, 6.1], "900 K": [0.0049, 0.049, 0.48, 4.4]}, "c": {"300 K": [0.0045, 0.045, 0.45, 4.6], "600 K": [0.0041, 0.041, 0.41, 4.1], "900 K": [0.0035, 0.035, 0.35, 3.4]}}, "fermi_level_below_the_valence_band_top_eV": {"300 K": [-0.17, -0.11, -0.05, 0.02], "600 K": [-0.39, -0.27, -0.15, -0.02], "900 K": [-0.62, -0.45, -0.27, -0.08]}, "conductivity_mass_in_electron_masses": {"300 K": [4.1, 4.1, 4.1, 4.7], "600 K": [6.1, 6.1, 6.2, 6.8], "900 K": [8.1, 8.1, 8.2, 8.8]}, "seebeck_mass_in_electron_masses": {"300 K": [6.6, 6.6, 6.5, 5.8], "600 K": [5.1, 5.1, 5.1, 4.8], "900 K": [4.6, 4.6, 4.5, 4.4]}, "highest_power_factor_over_relaxation_time_1e10_W_per_m_K2_s": {"300 K": 13, "600 K": 17, "900 K": 18}, "doping_at_that_power_factor_per_cm3": {"300 K": 6e+20, "600 K": 1e+21, "900 K": 1e+21}, "seebeck_coefficient_at_that_power_factor_microvolt_per_K": {"300 K": 184, "600 K": 199, "900 K": 237}, "gap_of_these_bands_eV": 6.03}, "structure": {"cell": {"a": 11.707, "b": 8.73, "c": 5.81}, "sites": [["Ba", "4c", 0, 0.195, 0.25], ["Ga", "8g", 0.2085, 0.9191, 0.25], ["B", "8g", 0.1114, 0.6067, 0.25], ["O", "4c", 0, 0.6662, 0.25], ["O", "8e", 0.1336, 0, 0], ["O", "8g", 0.1336, 0.4531, 0.25], ["O", "8g", 0.1989, 0.7082, 0.25]], "relaxed_in": "r²SCAN", "starting_structure": "a measured one from the Crystallography Open Database"}, "ground_state": {"method": "r²SCAN", "program": "dft", "energy_above_hull_meV_per_atom": 0, "magnetic_order": "none"}, "notes_on_the_results": {"notes": ["The bands are r²SCAN's, corrected by a fit to HSE06's own levels at 38 k-points. Near the edges the fit misses a point that is left out of it by about 3 meV, on average.", "The bands have a gap of 6.03 eV, against a gap of 4.87 eV in r²SCAN with spin–orbit coupling.", "Within 0.3 eV of their top, the valence bands have maxima at a point near k = (0, 0.67, 0) (2 valleys), at Γ (one valley, 0.01 eV lower), at the zone-boundary point k = (1, 0, 0) (one valley, 0.07 eV lower), at the zone-boundary point k = (0.5, 0.5, 0.5) (2 valleys, 0.14 eV lower) and further off at other points. Here k is in the reciprocal axes of the conventional cell. Valleys with a barrier of under 15 meV between them count as one.", "The highest power factor is sought among the dopings of 10¹⁷ to 10²¹ per cm³ that give the coefficient the carriers' own sign, and leave the Fermi level within 0.5 eV of the gap. At 600 and 900 K it is still rising at one of those limits."], "on_the_method": {"known_error": "In our only tests with gaps over 1 eV in r²SCAN, on three oxides and TiCoSb, whose gaps reach 2.2 eV, it fell short of all 14 measured coefficients, typically by a third."}}, "run_times": {"this_property": ["r²SCAN+SOC single point with band energies, 5 runs (24 atoms, 36 k-points): from 16 s (bands at 5 k-points) to 45 s (bands at 61 k-points) on 16 vCPUs (AMD EPYC), summing to 2.3 min.", "Gaussian-process model of a hybrid's correction to the bands, 3 runs: 1 to 2 s each on 4 vCPUs (AMD EPYC), summing to 4 s.", "HSE06+SOC single point with band energies, 5 runs (24 atoms, 3×3×3 k-mesh, bands at 6 k-points, light settings): 1.7 to 2.2 min each on 32 vCPUs (AMD EPYC), summing to 9.5 min.", "BoltzTraP2, band interpolation and Boltzmann transport (24 atoms, 16 bands, 79 irreducible k-points): 7 s on 4 vCPUs (AMD EPYC).", "BoltzTraP2, band interpolation and search for valleys (24 atoms, 16 bands, 79 irreducible k-points): 3 s on 4 vCPUs (AMD EPYC).", "Together these used 5.7 vCPU-hours."]}}